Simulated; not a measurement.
{"formula": "LaCoAs2", "space_group": "Cmmm", "property": "electric field gradients and quadrupole couplings", "method": {"name": "r²SCAN", "program": "dft", "known_error": "In our tests on 74 crystals, none a known magnet or with a U, 83 quadrupole couplings lay typically 10% from the measured ones, but small ones can be far off, and in four salts with nearly degenerate d orbitals Fe's Mössbauer splittings were mostly 1.6 to 3 times too large."}, "notes": ["The gradients are for atoms at rest. Vzz is the tensor's principal value of largest size. A coupling is the size of eQVzz/h, for the isotope's tabulated quadrupole moment Q (Stone, IAEA, INDC(NDS)-0833, 2021). A site's number counts its element's sites in the structure's order.", "The gradients are those of the magnetic state, whose order, uneven filling of the orbitals or slight distortion can give a site a gradient or an asymmetry that the structure's symmetry forbids. Where it makes a site's atoms differ, the largest is given. An NQR line leaves out the hyperfine field of that order, which would split it.", "The remaining notes are on the crystal's structure and ground state.", "r²SCAN puts the magnetic metals Cr, Fe and Co too low in energy beside many of their compounds, so one that has been made can seem unstable, most of all where that element is among its competing phases.", "r²SCAN can give a metal moments that are too large, or that the real one lacks, and can choose the wrong order."], "caution": "Some of these results are doubtful; see the notes after them.", "values": {"sites": {"La1": {"Vzz_1e21_V_per_m2": -2.69, "asymmetry": 0.24, "isotope": "139La", "quadrupole_coupling_size_MHz": 13.4, "highest_NQR_line_MHz": 2.85}, "La2": {"Vzz_1e21_V_per_m2": -3.46, "asymmetry": 0.62, "isotope": "139La", "quadrupole_coupling_size_MHz": 17.2, "highest_NQR_line_MHz": 3.54}, "Co": {"Vzz_1e21_V_per_m2": -3.21, "asymmetry": 0.0, "isotope": "59Co", "quadrupole_coupling_size_MHz": 32.6, "highest_NQR_line_MHz": 6.99}, "As1": {"Vzz_1e21_V_per_m2": -1.56, "asymmetry": 0.97, "isotope": "75As", "quadrupole_coupling_size_MHz": 11.7, "highest_NQR_line_MHz": 6.72}, "As2": {"Vzz_1e21_V_per_m2": -1.15, "asymmetry": 0.5, "Vzz_axis": "along a", "isotope": "75As", "quadrupole_coupling_size_MHz": 8.67, "highest_NQR_line_MHz": 4.51}, "As3": {"Vzz_1e21_V_per_m2": -28.3, "asymmetry": 0.17, "Vzz_axis": "along b", "isotope": "75As", "quadrupole_coupling_size_MHz": 212, "highest_NQR_line_MHz": 107}}}, "structure": {"cell": {"a": 5.794, "b": 19.666, "c": 5.787}, "sites": [["La", "4i", 0, 0.1192, 0], ["La", "4j", 0, 0.3776, 0.5], ["Co", "8m", 0.25, 0.25, 0.2509], ["As", "4i", 0, 0.3114, 0], ["As", "4j", 0, 0.1915, 0.5], ["As", "8o", 0.2277, 0, 0.2757]], "relaxed_in": "r²SCAN", "starting_structure": "a calculated one from the Alexandria database"}, "ground_state": {"method": "r²SCAN", "program": "dft", "energy_above_hull_meV_per_atom": 105, "magnetic_order": "antiferromagnetic"}, "notes_on_the_results": {"notes": ["By Löwdin's projections, As1's p orbital along the axis of Vzz holds 1.30 electrons, and the two across it 1.30 each on average; As2's p orbital along the axis of Vzz holds 1.28 electrons, and the two across it 1.28 each on average; As3's p orbital along the axis of Vzz holds 1.42 electrons, and the two across it 1.02 each on average. These counts move charge from anions to cations, so they compare only between sites with like neighbours, and to about 0.03 electron. In our tests such counts followed large changes of a gradient, but not always those of about 10%.", "At La1, La2 and Co, a coarser mesh of k-points may change the gradient by up to a quarter, or by 0.04 × 10²¹ V/m² where it is small.", "Where the asymmetry is near 1, Vzz's sign and axis say little.", "The remaining notes are on the crystal's structure and ground state.", "The crystal's relaxation began in space group I4/mmm with 8 atoms in the primitive cell, and didn't keep that symmetry.", "Against the structure on which the magnetic orders were first compared, the lowest one's relaxation strains the crystal by up to 1.0% and shifts atoms by up to 0.19 Å."]}, "run_times": {"this_property": ["r²SCAN single point with electric field gradients, 2 runs (32 atoms, spin-polarised): 2.5 min (96 k-points) and 4.3 min (162 k-points) on 16 vCPUs (Intel Xeon).", "r²SCAN single point (32 atoms, 144 k-points, spin-polarised): 97 s on 16 vCPUs (AMD EPYC).", "Together these used 2.3 vCPU-hours."]}}